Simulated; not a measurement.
{"formula": "AgZnAl2", "space_group": "P4mm", "property": "electric field gradients and quadrupole couplings", "method": {"name": "r²SCAN", "program": "dft", "known_error": "In our tests on 74 crystals, 83 quadrupole couplings of various elements lay typically 10% from the measured ones, and within 25% four times in five, though small ones can be far off."}, "notes": ["The gradients are for atoms at rest. Vzz is the tensor's principal value of largest size. A coupling is the size of eQVzz/h, for the isotope's tabulated quadrupole moment Q (Stone, IAEA, INDC(NDS)-0833, 2021). A site's number counts its element's sites in the structure's order."], "caution": "Some of these results are doubtful; see the notes after them.", "structure": {"cell": {"a": 2.815, "c": 8.007}, "sites": [["Ag", "1a", 0, 0, 0], ["Zn", "1b", 0.5, 0.5, 0.2516], ["Al", "1a", 0, 0, 0.4918], ["Al", "1b", 0.5, 0.5, 0.7476]], "relaxed_in": "r²SCAN", "starting_structure": "a calculated one from the Alexandria database"}, "values": {"sites": {"Ag": {"Vzz_1e21_V_per_m2": 0.45, "asymmetry": 0.0}, "Zn": {"Vzz_1e21_V_per_m2": -1.34, "asymmetry": 0.0, "isotope": "67Zn", "quadrupole_coupling_size_MHz": 3.94, "highest_NQR_line_MHz": 1.18}, "Al1": {"Vzz_1e21_V_per_m2": 0.21, "asymmetry": 0.0, "Vzz_axis": "along c", "isotope": "27Al", "quadrupole_coupling_size_MHz": 0.76, "highest_NQR_line_MHz": 0.228}, "Al2": {"Vzz_1e21_V_per_m2": 0.03}}}, "ground_state": {"method": "r²SCAN", "program": "dft", "energy_above_hull_meV_per_atom": 45, "magnetic_order": "none"}, "notes_on_the_results": {"notes": ["At Al2, a coarser mesh of k-points changes the gradient by 40%.", "By Löwdin's projections, Al1's p orbital along the axis of Vzz holds 0.90 electrons, and the two across it 0.77 each on average; Al2's p orbital along the axis of Vzz holds 0.85 electrons, and the two across it 0.74 each on average. These counts move charge from anions to cations, so they compare only between sites with like neighbours, and to about 0.03 electron. In our tests an imbalance of under 0.2 electron followed the gradient poorly.", "At Ag and Zn, a coarser mesh of k-points may change the gradient by up to a quarter, or by 0.04 × 10²¹ V/m² where it is small.", "At Al2 the asymmetry comes out as 0.00, with Vzz along c, and 27Al's coupling and highest NQR line as 0.111 and 0.033 MHz. Only Vzz is given as a value, and it shows only that the gradient is near zero, since in a metal so small a one may be mostly the k-mesh's noise.", "The remaining notes are on the crystal's structure and ground state.", "Another structure of this formula, one from Alexandria in space group R-3m, lies 15 meV per atom below the crystal."]}, "run_times": {"this_property": ["r²SCAN single point with electric field gradients (4 atoms, 15,680 k-points): 26 s on 16 vCPUs (Intel Xeon).", "r²SCAN single point with electric field gradients (4 atoms, 6,174 k-points): 55 s on 4 vCPUs (Intel Xeon).", "r²SCAN single point (4 atoms, 3,380 k-points): 36 s on 4 vCPUs (Intel Xeon).", "Together these used 13 vCPU-minutes."]}}